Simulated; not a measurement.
{"formula": "BaNb2As2", "space_group": "I4/mmm", "property": "electric field gradients and quadrupole couplings", "method": {"name": "r²SCAN", "program": "dft", "known_error": "In our tests on 74 crystals, 83 quadrupole couplings of various elements lay typically 10% from the measured ones, and within 25% four times in five, though small ones can be far off."}, "notes": ["The gradients are for atoms at rest. Vzz is the tensor's principal value of largest size. A coupling is the size of eQVzz/h, for the isotope's tabulated quadrupole moment Q (Stone, IAEA, INDC(NDS)-0833, 2021)."], "caution": "Some of these results are doubtful; see the notes after them.", "values": {"sites": {"Ba": {"Vzz_1e21_V_per_m2": -9.75, "asymmetry": 0.0, "isotope": "137Ba", "quadrupole_coupling_size_MHz": 55.6, "highest_NQR_line_MHz": 27.8}, "Nb": {"Vzz_1e21_V_per_m2": 6.39, "asymmetry": 0.0, "isotope": "93Nb", "quadrupole_coupling_size_MHz": 49.4, "highest_NQR_line_MHz": 8.24}, "As": {"Vzz_1e21_V_per_m2": 1.69, "asymmetry": 0.0, "Vzz_axis": "along c", "isotope": "75As", "quadrupole_coupling_size_MHz": 12.7, "highest_NQR_line_MHz": 6.35}}}, "structure": {"cell": {"a": 4.066, "c": 14.307}, "sites": [["Ba", "2a", 0, 0, 0], ["Nb", "4d", 0, 0.5, 0.25], ["As", "4e", 0, 0, 0.3701]], "relaxed_in": "r²SCAN", "starting_structure": "a calculated one from the Alexandria database"}, "ground_state": {"method": "r²SCAN", "program": "dft", "energy_above_hull_meV_per_atom": 21, "magnetic_order": "none"}, "notes_on_the_results": {"notes": ["By Löwdin's projections, As's p orbital along the axis of Vzz holds 1.23 electrons, and the two across it 1.27 each on average. These counts move charge from anions to cations, so they compare only between sites with like neighbours, and to about 0.03 electron. In our tests an imbalance of under 0.2 electron followed the gradient poorly.", "At Ba and Nb, a coarser mesh of k-points may change the gradient by up to a quarter, or by 0.04 × 10²¹ V/m² where it is small."]}, "run_times": {"this_property": ["r²SCAN single point with electric field gradients, 2 runs (5 atoms): 19 s (1,728 k-points) and 27 s (3,200 k-points) on 4 vCPUs (AMD EPYC).", "r²SCAN single point (5 atoms, 800 k-points): 18 s on 4 vCPUs (AMD EPYC).", "Together these used 4.3 vCPU-minutes."]}}